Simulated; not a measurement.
{"formula": "SrGa2I6", "space_group": "R3", "property": "effective masses", "method": {"name": "r²SCAN+rVV10 without spin–orbit coupling or phonons, as the bare bands' conductivity masses, averaged over each edge's carriers at 300 K", "program": "The DFT code and BoltzTraP2 26.3.1", "known_error": "In our tests against HSE06 with spin–orbit coupling, r²SCAN's mean masses were 8% off for the electrons of 12 semiconductors and 13% off for the holes of nine, which were mostly too light."}, "notes": ["A carrier's mass is the harmonic mean over directions.", "The distance to the next band is the least at one k-point, among the states within 0.1 eV of the edge.", "Spin–orbit coupling on its heavy atoms can change the masses markedly.", "Values are capped at 50 mₑ. A heavier mass is only rough, and the interpolation's noise can make it far too light.", "Coordinates of k are in the reciprocal axes of the conventional cell.", "The remaining notes are on the crystal's structure and ground state.", "The gap of a halide in r²SCAN+rVV10 is typically 25 to 35% too narrow, by our tests."], "structure": {"cell": {"a": 7.452, "c": 23.269}, "sites": [["Sr", "3a", 0, 0, 0], ["Ga", "3a", 0, 0, 0.2811], ["Ga", "3a", 0, 0, 0.384], ["I", "9b", 0.003, 0.3426, 0.091], ["I", "9b", 0.0051, 0.6652, 0.9077]], "relaxed_in": "r²SCAN+rVV10", "starting_structure": "a calculated one from the Open Quantum Materials Database"}, "values": {"electron_mass_mₑ": 1.4, "electron_masses_by_direction_mₑ": {"in the ab plane": 0.91, "along c": "over 50"}, "electron_density_of_states_mass_mₑ": 4.3, "effective_density_of_conduction_states_at_300_K_per_cm3": 2.3e+20, "conduction_bottom_at": "near k = (0.67, −0.33, 0.32)", "distance_to_the_next_conduction_band_eV": 0.57, "hole_mass_mₑ": 2.4, "hole_masses_by_direction_mₑ": {"in the ab plane": 3.4, "along c": 1.6}, "hole_density_of_states_mass_mₑ": 5.1, "effective_density_of_valence_states_at_300_K_per_cm3": 2.9e+20, "valence_top_at": "zone-boundary point k = (0, 0.5, 1)", "distance_to_the_next_valence_band_eV": 0.57}, "ground_state": {"method": "r²SCAN+rVV10", "program": "dft", "energy_above_hull_meV_per_atom": 0, "magnetic_order": "none"}, "notes_on_the_results": {"notes": ["Electrons, whose edge lies at a point near k = (0.67, −0.33, 0.32): 0.91 mₑ in the ab plane and 81 along c, with a harmonic mean of 1.36. Their density-of-states mass, with all bands and valleys, is 4.34 mₑ. At the edge's own wavevector, the next band lies 0.58 eV higher. Among the states within 0.1 eV of the edge, that vertical distance falls to about 0.57 eV."]}, "run_times": {"this_property": ["r²SCAN+rVV10 single point with band energies, 2 runs (9 atoms, 25 k-points): 5 s (bands at 1 k-point) and 11 s (bands at 35 k-points) on 4 vCPUs (AMD EPYC).", "r²SCAN+rVV10 single point with band energies, 4 runs (9 atoms, 25 k-points): from 26 s (bands at 252 k-points) to 2.0 min (bands at 320 k-points) on 16 vCPUs (Intel Xeon), summing to 4.8 min.", "BoltzTraP2, band interpolation and Boltzmann transport (9 atoms, 2 bands, 518 irreducible k-points): 4 s on 4 vCPUs (Intel Xeon).", "Together these used 77 vCPU-minutes."]}}